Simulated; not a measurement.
{"formula": "Mg2Pd8Se", "space_group": "Immm", "property": "orbital make-up of the electronic states", "method": {"name": "r²SCAN, with Löwdin's projections of the states", "program": "our DFT code", "known_error": "In our tests on 61 crystals, our DFT code and VASP agreed within 0.05 eV on a centre and 1 point on a share nine times in ten, but another choice of orbitals often changes a share by 10 to 60% of itself, and typically moves a centre by 0.1 eV, or by 0.3 for an early metal's d and 0.7 for a metal's p."}, "notes": ["Our DFT code projects the states on free atoms' orbitals, made orthogonal by Löwdin's method, and our own script averages over energy, so counts and shares are approximate.", "A shell's centre is the mean energy of the middle 80% of its filled states, over all its element's atoms, and its marks are the means around their 10% and 90% points. Its count includes its share of the bonds, so a formally empty shell has one too.", "Energies are from the Fermi level, and states are counted down to −12 eV, or −17 for Se 4p. A shell may have gaps between its marks, so its centre is a mean and needn't be a level. Weight in a distant band can pull a mark far out, and the centre too.", "Densities of states are of both spins, and are converged to about 5%, except beside narrow peaks and in dips. Those at the Fermi level are averaged over about 0.1 eV, so beside a steep edge they take in its tail.", "The rest of the states lies in shells that aren't named, such as most elements' outer s, or in no orbital, as between the atoms. Most metals' empty p shells aren't projected on, so their neighbours' counts and shares take in part of that weight.", "These states are calculated without spin–orbit coupling, which would split Se 4p."], "values": {"filled_shells": {"Pd 4d": {"electrons_per_atom": 9.4, "centre_eV": -2.63, "lower_mark_eV": -4.4, "upper_mark_eV": -1.0}, "Se 4p": {"electrons_per_atom": 4.2, "centre_eV": -5.69, "lower_mark_eV": -7.0, "upper_mark_eV": -1.1}}, "states_at_the_fermi_level_per_eV_per_atom": 0.33, "mean_states_per_eV_per_atom_in_ranges_from_the_fermi_level": {"−1.5 to 0 eV": 1.15, "−0.3 to 0 eV": 0.37, "0 to 0.3 eV": 0.33, "0 to 1.5 eV": 0.3}, "shares_at_the_fermi_level_percent": {"Pd 4d": 60, "Se 4p": 14, "the rest": 26}, "states_at_the_fermi_level_per_eV_per_atom_of_its_element": {"Pd 4d": 0.28, "Se 4p": 0.51}}, "structure": {"cell": {"a": 4.504, "b": 5.675, "c": 13.592}, "sites": [["Mg", "4i", 0, 0, 0.1884], ["Pd", "4g", 0, 0.2438, 0], ["Pd", "4j", 0.5, 0, 0.3148], ["Pd", "8l", 0, 0.2611, 0.3605], ["Se", "2c", 0.5, 0.5, 0]], "relaxed_in": "r²SCAN", "starting_structure": "a calculated one from the Alexandria database"}, "ground_state": {"method": "r²SCAN", "program": "our DFT code", "energy_above_hull_meV_per_atom": 70, "magnetic_order": "none"}, "notes_on_the_results": {"notes": ["Within 1.5 eV of the Fermi level the density of states, per eV and atom and averaged over about 0.1 eV, is highest (2.09) at −1.30 eV. Within 1.5 eV of the Fermi level it is lowest (0.20) at +0.85 eV."]}, "run_times": {"this_property": ["Our DFT code, r²SCAN single point with density of states (11 atoms, 8×8×8 k-mesh, 15×15×15 k-mesh for the density of states): 49 s on 16 vCPUs (AMD EPYC)."]}}